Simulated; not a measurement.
{"step": "CH3CO* → CH2CO* + H*", "face": "CoSi₂(111)", "about": "Part of a network of reactions for the thermal atomic layer deposition of CoSi2 on itself. The slab was cut from the crystal at rev-vdW-DF2's lattice (a = 5.349 Å), and is 10.7 Å thick, with its lowest 50% of atoms held and Si outermost. In rev-vdW-DF2 it had the lowest surface energy of 18 endings of 9 low-index faces that aren't polar, each in its smallest cell, at chemical potentials midway between those of the film's equilibria with its two neighbouring solids. In rev-vdW-DF2's tests of this slab with Cl, CO and an adatom, a finer k-mesh than the energies' moved an energy of adsorption by up to 0.02 eV (1.6%), a wider cell (where the site was the same) by 0.01 eV (1.2%), and more held layers by 0.09 eV (7.5%), where the percentages are of those energies' mean size.", "method": "Plane-wave PAW DFT in our DFT code. rev-vdW-DF2 made the structures and vibrations, from starts that learned potentials proposed, and r²SCAN+rVV10, optB88-vdW and RPBE are single points on those structures. optB88-vdW is close kin to rev-vdW-DF2, so their agreement shows little, and RPBE has no dispersion, so it binds large fragments too weakly. A star marks what is adsorbed. Each fragment is alone in its cell on a clean face, where a film that grows is crowded and rough. Energies are electronic, with no zero-point energy unless they say so. The slab is Co36Si72, with its lowest 54 atoms held, in a cell of 1.12 nm² by 27.5 Å, with a dipole correction. Its k-mesh is 2×2 shifted for structures and 3×3 shifted for energies, which are extrapolated from a Gaussian smearing of 0.2 eV. Each energy had a search for lower electronic states. rev-vdW-DF2's also tested for a magnet, and the other methods have spin only where it found one. Wavenumbers are with the slab held still, so by the reduced mass the stretch of a bond to one of its atoms is too low, by up to about half where that atom is much the lighter. Reactants and products are each at their lowest found, and apart, from runs that aren't among those timed here. Atoms count as bonded within 1.22 times the sum of their covalent radii plus 0.1 Å, and hollows of different stacking aren't told apart.", "search": "The learned potential PET-MAD began 18 scans and 40 guesses with the bonds half made, and refined the lowest, which it also tried at 24 other places. Another learned potential climbed from 32 copies of the lowest tops. DFT tried 2 of the lowest paths, and a lower one may exist. Moves between sites and conformers are taken to be faster than the step. One calculator jumped between all these structures, which is the likely cause of any warning on its trajectory's energy.", "known_errors": ["Against 15 barriers of small molecules on Ru, Rh, Ir and NiAl, derived from measurements (three are those of functionals that match molecular beams, one of them RPBE), the mean absolute error was 0.41 eV (46% of the mean size) in rev-vdW-DF2, 0.50 (55%) in r²SCAN+rVV10, 0.35 (39%) in optB88-vdW and 0.16 (18%) in RPBE. On average rev-vdW-DF2 put the 7 from the gas 0.56 eV (77%) too low, the 5 splittings on the surface 0.29 eV (31%) too low and the 3 recombinations 0.28 eV (22%) too high. In rev-vdW-DF2, 29 differences between them of over 0.2 eV (0.87 on average) were 58% off, and 86% had the right sign. So rev-vdW-DF2 missed our pass mark (0.2 eV and 25%, with differences under 50% off and 85% right in sign). RPBE met it. Trends between faces are barely tested. No measured case had a halogen, a precursor or a large ligand, or was on Mo or a silicide.", "A random 162 steps were searched again on PET-MAD alone, about three times as hard and from another seed. In rev-vdW-DF2 its top was over 0.1 eV lower (about 14% of a typical barrier) in 24, and that much higher in 11. Only 10 of the lower ones were converged saddles that lead to the products, and those were at most 0.5 eV lower.", "As a test of the program alone, VASP made r²SCAN+rVV10 single points on the same structures for 1099 steps of smaller fragments without spin. Its barriers differed from our DFT code's by a mean 0.004 eV (0.6% of their mean size), and by at most 0.03."], "outcome": "The top is a saddle that was converged on DFT's forces, with a negative curvature along its mode. DFT relaxations from its two sides gave the structures before and after it. Those could stop at 0.05 eV/Å, so either may be a shelf and no true minimum.", "top_above_the_reactants_eV": {"rev-vdW-DF2": 1.29, "r²SCAN+rVV10": 1.38, "optB88-vdW": 1.3, "RPBE": 1.4, "range": "0.11 eV, 8% of their mean size (0.09 eV without RPBE)"}, "reaction_energy_eV": {"rev-vdW-DF2": 0.16, "r²SCAN+rVV10": 0.04, "optB88-vdW": 0.22, "RPBE": 0.25, "range": "0.21 eV, 125% of their mean size (0.18 eV without RPBE)", "signs": "agree"}, "rates": {"about": "By transition-state theory, at kT/h over the highest in free energy of the top and the two sides, with no tunnelling, diffusion or count of equivalent paths. Where two fragments meet, a constant is per site, and is to be multiplied by both coverages. The adsorbate's atoms vibrate harmonically on a rigid slab, with imaginary modes and those under 50 cm⁻¹ raised to that, which understates the entropy of what is loosely bound.", "°C": [200, 300, 400], "forward": {"rev-vdW-DF2_zero_point_change_to_the_top_eV": -0.17, "rev-vdW-DF2_prefactor_over_the_top_at_300_°C_per_s": "3.5e+12", "log10_rate_constant_per_s": {"rev-vdW-DF2": [0.6, 2.7, 4.2], "r²SCAN+rVV10": [-0.4, 1.9, 3.5], "optB88-vdW": [0.5, 2.6, 4.1], "RPBE": [-0.6, 1.7, 3.4], "range": [1.2, 1.0, 0.8], "range_without_RPBE": [1.0, 0.8, 0.7]}}, "backward": {"rev-vdW-DF2_zero_point_change_to_the_top_eV": -0.05, "rev-vdW-DF2_prefactor_over_the_top_at_300_°C_per_s": "1.6e+13", "log10_rate_constant_per_s": {"rev-vdW-DF2": [1.6, 3.7, 5.2], "r²SCAN+rVV10": [-0.7, 1.8, 3.6], "optB88-vdW": [2.2, 4.2, 5.6], "RPBE": [1.5, 3.6, 5.1], "range": [2.9, 2.4, 2.0], "range_without_RPBE": [2.9, 2.4, 2.0]}}}, "in_rev-vdW-DF2": {"apart": {"CH3CO*": "C to 1 Co and 1 Si; O to 1 Si", "CH2CO*": "C to 1 Si; C to 1 Co and 2 Si; O to 1 Si", "H*": "H to 1 Co and 1 Si"}, "along_the_path": {"before": {"eV_against_the_top_on_the_structures_mesh": -1.28, "parting_C1–H2_Å": 1.1, "bonded": "C to 1 Co and 1 Si; O to 1 Si"}, "top": {"eV_against_the_top_on_the_structures_mesh": 0.0, "parting_C1–H2_Å": 1.68, "bonded": "H to 1 Si; C to 1 Co and 1 Si; O to 1 Si"}, "after": {"eV_against_the_top_on_the_structures_mesh": -0.92, "parting_C1–H2_Å": 3.2, "bonded": "C to 1 Si; H to 1 Si; C to 1 Co and 2 Si; O to 1 Si"}}, "at_the_top": {"bonds_to_the_slab_Å": {"H2–Si(s)": [1.63], "C5–Co(s)": [1.91], "C5–Si(s)": [2.38], "O6–Si(s)": [1.75]}, "own_bonds_Å": {"C1–H3": 1.09, "C1–H4": 1.09, "C1–C5": 1.4, "C5–O6": 1.36}, "bader_charge_e": -1.24, "bader_charges_e": {"C1": -0.07, "H2": -0.33, "H3": 0.06, "H4": 0.06, "C5": 0.32, "O6": -1.28}, "work_function_eV": {"clean": 5.15, "with_it": 4.92}, "d_band_centre_of_the_bonded_atoms_when_clean_eV": -1.26, "largest_move_of_a_slab_atom_Å": 0.11, "wavenumbers_cm-1": "1046i 126 173 214 308 421 464 513 641 820 933 957 1109 1255 1389 1448 3018 3112", "structure_Å": "C1 0.00 0.00 2.30; H2 -1.10 -1.10 1.66; H3 -0.77 0.76 2.17; H4 0.22 -0.32 3.33; C5 0.96 -0.20 1.30; O6 2.10 -0.85 1.64; Si(s) -1.25 -1.27 0.05; Co(s) 0.70 -0.12 -0.59; Si(s) 2.68 -1.25 0.04"}}, "run_times": ["a search for a fragment's poses with the learned potential PET-MAD (114 atoms): 657 s on 16 vCPUs (Intel Xeon).", "a search for a step's saddles with the learned potential PET-MAD (114 atoms): 1,503 s on 16 vCPUs (AMD EPYC).", "rev-vdW-DF2 search for a saddle and its ends in our DFT code, with the learned potential PET-MAD choosing the steps (114 atoms): 965 s on 16 vCPUs (AMD EPYC).", "rev-vdW-DF2 relaxation of a slab in our DFT code (108 atoms): 32 s on 16 vCPUs (AMD EPYC).", "rev-vdW-DF2 single point on a slab in our DFT code, with a search for lower electronic states, 3 runs (108 to 114 atoms): 19 to 399 s each on 16 vCPUs (AMD EPYC).", "r²SCAN+rVV10 single point on a slab in our DFT code, with a search for lower electronic states, 2 runs (108 to 114 atoms): 115 to 224 s each on 16 vCPUs (AMD EPYC).", "optB88-vdW single point on a slab in our DFT code, with a search for lower electronic states, 2 runs (108 to 114 atoms): 45 to 89 s each on 16 vCPUs (AMD EPYC).", "RPBE single point on a slab in our DFT code, with a search for lower electronic states, 2 runs (108 to 114 atoms): 34 to 103 s each on 16 vCPUs (AMD EPYC).", "searches for saddles and their ends with a learned potential, and not DFT (114 atoms): 14 s on one shared H100.", "rev-vdW-DF2 force constants of an adsorbate by finite differences in our DFT code (114 atoms): 692 s on 16 vCPUs (AMD EPYC)."]}